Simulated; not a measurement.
{"formula": "ZnFeP2O7", "space_group": "P-1", "property": "band gap and magnetic moments under pressure", "method": {"name": "r²SCAN+U (U = 2.5 eV on Fe), from cells of slightly less and more volume with the shape and atoms relaxed, at 0 K", "program": "dft", "known_error": "In our tests of r²SCAN on nine mostly stiff crystals without moments, the gap's dE/d ln V was on average 1.0 eV from the measured one and its dE/dP 7 meV per GPa, though a soft crystal's error per GPa can be many times that, and those tests say nothing of a magnet's slopes."}, "notes": ["The remaining notes are on the crystal's structure and ground state.", "In our tests on oxides, the gap in r²SCAN with a U missed measured ones by 0.5 eV on average, and was about as often too wide as too narrow.", "r²SCAN+U can choose the wrong magnetic order, or give one to a crystal that really has none."], "caution": "Some of these results are doubtful; see the notes after them.", "structure": {"cell": {"a": 5.554, "b": 6.318, "c": 7.366, "alpha": 82.27, "beta": 86.44, "gamma": 72.38}, "sites": [["Zn", "2i", 0.1776, 0.3455, 0.3446], ["Fe", "2i", 0.2337, 0.8444, 0.8056], ["P", "2i", 0.2795, 0.8024, 0.3898], ["P", "2i", 0.3032, 0.3177, 0.9081], ["O", "2i", 0.1158, 0.6456, 0.4275], ["O", "2i", 0.1239, 0.0431, 0.3315], ["O", "2i", 0.1387, 0.5509, 0.8333], ["O", "2i", 0.1829, 0.1367, 0.8935], ["O", "2i", 0.3958, 0.3124, 0.0997], ["O", "2i", 0.4443, 0.7232, 0.2148], ["O", "2i", 0.4481, 0.7839, 0.5509]], "relaxed_in": "r²SCAN+U (U = 2.5 eV on Fe)", "starting_structure": "a calculated one from the Materials Project"}, "values": {"gap_slope_with_pressure_meV_per_GPa": null, "gap_slope_with_log_volume_eV": null, "least_direct_gap_slope_with_log_volume_eV": null, "log_moment_slope_with_log_volume": 0.01, "hydrostatic_bulk_modulus_GPa": 98.9}, "ground_state": {"method": "r²SCAN+U", "program": "dft", "energy_above_hull_meV_per_atom": 6, "band_gap_eV": 3.43, "magnetic_order": "antiferromagnetic"}, "notes_on_the_results": {"notes": ["With 2% less and more volume (steps of 0.02 in ln V), and the shape and atoms relaxed, in the same magnetic order, the pressure changes by +2.09 and −1.87 GPa, which is a bulk modulus of 98.9 GPa. Each 1% of volume changes a by 0.71%, b by 0.06% and c by 0.23%, and the angles too.", "The r²SCAN+U gap changes by +38 meV when squeezed and by −59 meV when stretched. Those make no single slope. The squeezed side alone gives a dE/d ln V of −1.92 eV and the stretched side −2.95, and neither counts as a result.", "The least direct gap changes by +37 meV when squeezed and by −59 meV when stretched. Those make no single slope. The squeezed side alone gives a dE/d ln V of −1.86 eV and the stretched side −2.93, and neither counts as a result.", "The integral of the spin density's size, which is 0.36 μB per atom, changes by −0.01% when squeezed and by +0.02% when stretched, so d ln m/d ln V is 0.01."]}, "run_times": {"this_property": ["r²SCAN+U relaxation in a fixed cell, 11 runs (44 atoms, 80 k-points, spin-polarised): from 2.1 min (2 steps) to 9.2 min (7 steps) on 16 vCPUs (AMD EPYC), summing to 61 min.", "r²SCAN+U single point with band energies, 3 runs (44 atoms, 80 k-points, bands at 52 k-points, spin-polarised): 81 s to 2.4 min each on 16 vCPUs (AMD EPYC), summing to 5.6 min.", "Together these used 18 vCPU-hours."]}}